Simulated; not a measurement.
{"formula": "YVO4", "space_group": "I4_1/amd", "property": "point defect", "of": {"defect": "Mg on Y's site"}, "method": {"name": "HSE06 supercell at one k-point, with the atoms relaxed from where r²SCAN left them after a search in PBEsol, and corrected for its size, with r²SCAN's changes of energy in a larger supercell of 96 atoms", "program": "VASP 6.6.1, with our DFT code for the band gap and the permittivities, and pydefect 0.10.1 for the correction", "known_error": "Only two deep acceptors' levels were checked, which were 0.06 and 0.13 eV deeper than measured; it binds localised holes less deeply than our study in r²SCAN, by up to 2 eV in the widest gaps; those tests had no larger supercell and no relaxation in the hybrid."}, "notes": ["Charges from +1 to −1 were calculated, in a supercell of 48 atoms whose images lie 9.5 Å apart. There, at one mean-value k-point, away from Γ, VASP relaxed 13 defect structures with PBEsol, and then, with r²SCAN, the best at each charge that the defect held. A relaxation stops, often at its first step in the second functional, once it is predicted to gain under 4 meV more in the first or 8 meV in the second, and that gain is counted. One that runs out of steps may have up to 50 meV left. The size correction (after Kumagai and Oba) uses a static permittivity of 9.3 to 14.9 by axis.", "This Mg has no valence electron left to give once the defect's charge is −1, so at +1 the further holes are on the host's atoms. Only the nearest neighbours are listed, so longer bonds may be left out.", "In such a compound of V, HSE06's gap may be too wide as well as too narrow, and the levels' depths err with it.", "The remaining notes are on the crystal's structure and ground state.", "In our tests on thirteen oxides of pentavalent V, the gap in r²SCAN was from 13% narrower than the measured one to 30% wider, and more often wider."], "caution": "Some of these results are doubtful; see the notes after them.", "values": {"host_band_gap_eV": 4.57, "stable_charges": [1, -1], "transition_levels": [{"charges": "+1/-1", "above_valence_band_eV": 1.18, "below_conduction_band_eV": 3.39}]}, "structure": {"origin_choice": 2, "cell": {"a": 7.129, "c": 6.284}, "sites": [["Y", "4a", 0, 0.75, 0.125], ["V", "4b", 0, 0.25, 0.375], ["O", "16h", 0, 0.066, 0.2014]], "relaxed_in": "r²SCAN", "starting_structure": "a measured one from the Crystallography Open Database"}, "ground_state": {"method": "r²SCAN", "program": "our DFT code", "energy_above_hull_meV_per_atom": 0, "magnetic_order": "none"}, "notes_on_the_results": {"notes": ["VASP then relaxed the perfect cell and three of the defect's structures in HSE06, on the same lattice. The perfect cell's atoms moved by up to 0.01 Å, which gained 0.09 eV, and the defect's structures were given the same moves beforehand. The valence-band top is the perfect cell's highest level, moved by r²SCAN's step from its k-point to the true top. The gap of 4.57 eV is HSE06's by our DFT code on r²SCAN's structure, plus the 0.08 eV by which relaxing widened it at the cell's k-point.", "With r²SCAN, VASP also relaxed the states that are stable or nearly so in a larger supercell, of 96 atoms whose images lie 11.9 Å apart, and corrected them likewise. That changed their energies by −0.09 eV at +1, +0.02 eV at 0 and −0.01 eV at −1. HSE06 wasn't run in that cell, and its energies at those charges are given the same changes. A still larger cell might move a level by up to as much again, either way.", "As the Fermi level rises through the gap, the defect's charge goes from +1 to −1. (+1/−1) lies 1.18 eV above the valence-band top and 3.39 eV below the conduction-band bottom. It takes more than one electron at once (negative U), and there the charge 0 lies 0.42 eV higher.", "Counting from the valence-band top, the study from r²SCAN's energies, in HSE06's gap of 4.49 eV on r²SCAN's structure, has (+1/0) at 1.01 eV; (0/−1) at 1.03 eV. That study's energy at a charge of 0 isn't plain r²SCAN's, whose self-interaction tends to spread a carrier. The trapped hole's energy is taken from its orbital, as calculated in the same structure without that carrier.", "At a charge of −1, it has 8 O at 2.20 to 2.55 Å, where Y had 8 O at 2.31 to 2.43 Å. At a charge of +1, it has 6 O at 2.09 to 2.23 Å, where Y had 8 O at 2.31 to 2.43 Å (of which 2 O are now 2.71 to 3.10 Å away), and lies 0.4 Å off the site, and one O atom has moved 1.1 Å off its site, and two O have formed a bond of 1.45 Å.", "The defect's own relaxation in HSE06 gained 0.03 eV at +1, 0.04 eV at 0 and 0.00 eV at −1. With self-interaction taken out, the study in r²SCAN traps a hole 1.03 eV from the valence-band top, at a charge of 0. Methods can differ by half an eV or more on such a carrier, even on one structure.", "The following capture's numbers are only for information, and aren't settled, since one of its two states isn't counted as stable. At a charge of 0 the defect can capture an electron from the conduction-band bottom, which frees 3.81 eV. The atoms then move, by 2.4 amu^½ Å in mass-weighted distance, and give 0.86 eV to phonons, so the emission peaks at 2.95 eV. Of that relaxation, 0.29 eV is the correction for the cell's size, mostly for the ions' polarisation beyond it. The motion and its forces are only those within the cell. By the forces that set off that motion, the phonons' mean energy is 74 meV, and so the Huang–Rhys factor is 12. That makes the band 0.60 eV wide at half its height in the cold, and 0.63 eV at 300 K. The two states' parabolas cross 2.5 eV up, which is the classical barrier to capture without light. Any error in HSE06's gap passes into these energies. This capture is at the level (0/−1), 0.76 eV above the valence-band top and 3.81 eV below the conduction-band bottom. That isn't among the levels above, since the state at a charge of 0 misses being stable by 0.42 eV where it comes nearest. In that state, with one unpaired electron and 53% of the atoms' spin on one O, it has 6 O at 2.15 to 2.28 Å, where Y had 8 O at 2.31 to 2.43 Å (of which 2 O are now 2.81 to 2.93 Å away), and lies 0.3 Å off the site.", "The remaining notes are on the crystal's structure and ground state.", "Only estimates put some other structures of this formula higher, so one may still be lower. They rest on stored DFT results in our DFT code's r²SCAN and our DFT code's r²SCAN+rVV10, shifted by a fit to the scale of our DFT code's r²SCAN. Only the shift depends on structures that a learned potential relaxed."]}, "run_times": {"this_property": ["Our DFT code, r²SCAN single point (12 atoms, 4×4×4 k-mesh): 3 s on 4 vCPUs (Intel Xeon 6975P-C).", "Our DFT code, HSE06 single point with band energies (12 atoms, 32 k-points, bands at 1 k-point): 10 s on 16 vCPUs (AMD EPYC 9R45).", "Our DFT code, r²SCAN single point with band energies (12 atoms, 5×5×5 k-mesh, bands at 4 k-points): 7 s on 4 vCPUs (Intel Xeon 6975P-C).", "Our DFT code, r²SCAN DFPT Γ-point phonons, permittivity and Born charges with their ground state (12 atoms, 4×4×4 k-mesh, further k-points of its own for the field's response): 44 s on 4 vCPUs (Intel Xeon).", "pydefect, finite-size charge corrections, 26 runs: 2 to 4 s each on 4 vCPUs, summing to 70 s.", "Its runs, timed or not, include those on the perfect crystal, and the semilocal search for the defect's structures."]}}